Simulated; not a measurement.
{"title": "On LaF₃(0001), one La atom takes 1 OH in exchange for the surface's halide", "sort": "ligand exchange", "process": "A model of a step in thermal atomic layer etching. Materials and reagents are varied systematically, so this pair needn't be a known or workable etch.", "surface": "LaF₃(0001). The reacting atom is one of the top La atoms, chosen for its low coordination. It starts with 9 F as neighbours, of which no F is terminal.", "notation": "Each energy is that of its equation's right side less the left, so it's negative where energy is released. What isn't in square brackets is a gas.", "series": [{"series": "On fluorides and fluorinated surfaces, a metal atom takes 1 OH in exchange for the surface's halide", "what_changes": "the surface", "here": "LaF₃(0001)"}, {"series": "On LaF₃(0001), one La atom takes 1 of an anionic ligand in exchange for the surface's halide", "what_changes": "the ligand", "here": "OH"}, {"series": "On LaF₃(0001), one La atom takes one OH after another", "what_changes": "their number", "here": 1}], "method": {"slab": "The slab was cut from the crystal, at r²SCAN+rVV10's lattice, as a stoichiometric and nonpolar one whose ending the learned potential PET-MAD chose. Both its sides were relaxed in r²SCAN+rVV10 before its lowest atoms were held. For this record DFT relaxed all but the 24 held atoms of the slab's 108 (La₂₇F₈₁), in a periodic cell of 12.39 by 12.39 Å at 60° (1.33 nm²) that is 30 Å high.", "dft": "Plane-wave PAW DFT in our DFT code, with a cutoff of 570 eV (around which the plane waves fade out), the Γ point alone, Gaussian smearing of 0.02 eV and a dipole correction. Each gas is one molecule in a box, at the same cutoff. Structures were converged on r²SCAN+rVV10's own forces, to 0.03 eV/Å unless a doubt says otherwise, by our optimiser, in which a learned potential only chooses the next point. Each energy is then a single point with a search for lower electronic states, magnetic ones included. The values in HSE06-D3(BJ), rev-vdW-DF2, RPBE and ωB97M-V are such single points on r²SCAN+rVV10's structures, and not those methods' own minima or saddles. RPBE has no dispersion term, so can put a state that dispersion binds, as it does a large adsorbed molecule, far too high.", "search": "Each changed surface was searched with the potential PET-MAD-S 1.6, learned from r²SCAN without spin, with D3(BJ) added, in 144 to 480 relaxations from random starts, short hot dynamics, ligands placed anew and hops of anions. Only forms in which every ligand is whole and bonded to the reacting atom, and no other metal atom has moved by over 1.6 Å, were counted. Those counts include a deeper search, from new starts and with more moves of anions, for the surface without its La atom and 3 F. The vacancy was also searched without the limit on moves, which gained 0.1 eV at most. Molecules' shapes and spins were searched with the learned potential OrbMol-v2. DFT relaxed the lowest one or few of each, and its own lowest is given. A lower form may exist.", "crystal": "The bulk crystal is LaF₃ in the space group P-3c1, relaxed in r²SCAN+rVV10, with a 4×4×3 mesh of k-points."}, "known_errors": ["This sort missed our check against the temperatures at which chlorosilanes and TiCl₄ begin to etch fluoride powders, which tests only an order. Over 17 cases, the energy of an atom's whole removal from one flat face in r²SCAN+rVV10 put 28 of 38 like pairs (74%) in the measured order, where the mark was 75% and chance gives 50%. Those cases rest on seven slabs, and no other ligand or sort of surface was tested.", "A search with twice the effort and another seed led DFT to a form of one of the changed surfaces over 0.1 eV lower in 11 of 46 repeated cases (by up to 1.33 eV). Those repeats were made without any deeper search. On halides, slabs with 1.5 to 2.1 times the atoms changed 12 cases' energies by 0.076 eV on average (2.1% of their mean size), and by at most 0.22. VASP, on the same structures and where it found the same total moments, changed 26 cases' energies by 0.035 eV on average (1.3% of their mean size), and by at most 0.18. A finer k-mesh changed 24 cases' energies by 0.007 eV on average (0.2% of their mean size), and by at most 0.08.", "With two or more ligands on the atom, one search alone can miss a far lower form. ", "Molecules and crystals passed our check of the changes between like cases, against measured or tabulated enthalpies, which include the vibrations that these energies lack. r²SCAN+rVV10's mean errors, with their shares of the enthalpies' mean size, were 0.17 eV (5%) for 19 sublimations of halides, 0.10 eV (9%) for 13 gaseous dimers and adducts, 0.31 eV (33%) for 9 gas reactions that each exchange two to four F for Cl (half of it from InF₃ alone) and 0.33 eV (35%) for 4 reactions that form gaseous acetylacetonates. In the first two groups its values mostly lie above the enthalpies. On r²SCAN+rVV10's structures the four shares were 4, 8, 50 and 52% in HSE06-D3(BJ); 11, 10, 39 and 46% in rev-vdW-DF2; 43, 42, 41 and 53% in RPBE; 4, 5, 35 and 24% in ωB97M-V.", "Energies are electronic ones, extrapolated to no smearing, with no zero-point, thermal or entropy terms and no spin–orbit coupling. They hold for this slab and coverage, and the slab's size wasn't varied for this case.", "These are differences between minima. No barrier was calculated, nor any decomposition of the ligands, and each gas is the one written molecule, though some would condense or form larger ones."], "values": [{"quantity": "energy to take up the last ligand from its acid", "definition": "[the starting surface] + H₂O → [the surface with 1 OH on its La atom and 1 F fewer] + HF", "eV": {"r²SCAN+rVV10": 0.63, "HSE06-D3(BJ)": 0.58, "rev-vdW-DF2": 0.58, "RPBE": 0.68, "ωB97M-V": 0.56}, "agreement": "The 4 methods with dispersion agree on the sign, and span 0.07 eV, or 11% of r²SCAN+rVV10's value. RPBE, without dispersion, has the same sign as r²SCAN+rVV10."}, {"quantity": "energy for the atom to leave with its ligands", "definition": "[the surface with 1 OH on its La atom and 1 F fewer] → [the surface without its La atom and 3 F] + LaF₂(OH)", "eV": {"r²SCAN+rVV10": 6.39, "HSE06-D3(BJ)": 5.97, "rev-vdW-DF2": 5.42, "RPBE": 3.09, "ωB97M-V": 6.62}, "agreement": "The 4 methods with dispersion agree on the sign, and span 1.20 eV, or 19% of r²SCAN+rVV10's value. RPBE, without dispersion, has the same sign as r²SCAN+rVV10."}, {"quantity": "energy for the atom to leave as its plain halide", "definition": "[the starting surface] → [the surface without its La atom and 3 F] + LaF₃", "eV": {"r²SCAN+rVV10": 6.3, "HSE06-D3(BJ)": 5.88, "rev-vdW-DF2": 5.32, "RPBE": 3.04, "ωB97M-V": 6.5}, "agreement": "The 4 methods with dispersion agree on the sign, and span 1.18 eV, or 19% of r²SCAN+rVV10's value. RPBE, without dispersion, has the same sign as r²SCAN+rVV10."}, {"quantity": "energy of the whole removal from this site", "definition": "[the starting surface] + H₂O → [the surface without its La atom and 3 F] + LaF₂(OH) + HF", "eV": {"r²SCAN+rVV10": 7.02, "HSE06-D3(BJ)": 6.55, "rev-vdW-DF2": 6.0, "RPBE": 3.77, "ωB97M-V": 7.18}, "agreement": "The 4 methods with dispersion agree on the sign, and span 1.18 eV, or 17% of r²SCAN+rVV10's value. RPBE, without dispersion, has the same sign as r²SCAN+rVV10."}, {"quantity": "energy of the whole removal from the bulk crystal", "definition": "[one La atom's share of the bulk crystal] + H₂O → LaF₂(OH) + HF", "eV": {"r²SCAN+rVV10": 5.28, "HSE06-D3(BJ)": 5.08, "rev-vdW-DF2": 4.61, "RPBE": 3.1, "ωB97M-V": 5.41}, "agreement": "The 4 methods with dispersion agree on the sign, and span 0.80 eV, or 15% of r²SCAN+rVV10's value. RPBE, without dispersion, has the same sign as r²SCAN+rVV10."}], "states": {"about": "All of these are r²SCAN+rVV10's, unless a key names another method. An atom's number is its place in the cell, and a bonded neighbour is any atom within about 1.3 times the sum of the covalent radii. A slab's gap and edges are those of the whole thin slab at its k-points, surface states and underside included, so they aren't the material's own. Where a molecule has no bound empty level, its LUMO is a state of its box. The dipole is the whole cell's, and is positive where its positive end is on top. Numbers differ from state to state. Positions are those of the reacting atom, its ligands and their bonded neighbours, or of the atoms around a vacancy, with the vacuum along +z.", "each": [{"state": "the starting surface", "formula": "La₂₇F₈₁", "bonded_neighbours_Å": {"La27": "9 F at 2.37 to 2.97"}, "bonds_that_tie_it_to_the_surface_Å": {"La27": [2.37, 2.41, 2.42, 2.43, 2.48, 2.49, 2.51, 2.59, 2.97]}, "bader_charges_e": {"La27": 2.39}, "gap_eV": {"r²SCAN+rVV10": 6.93, "HSE06-D3(BJ)": 9.03}, "band_edges_from_the_vacuum_eV": {"r²SCAN+rVV10": {"highest_filled": -8.97, "lowest_empty": -2.04}, "HSE06-D3(BJ)": {"highest_filled": -10.04, "lowest_empty": -1.01}}, "dipole_e_Å": 0.01, "positions_Å": "La27 4.07 2.27 14.47; F65 6.55 1.16 13.26; F75 4.26 2.13 12.07; F83 3.93 4.47 13.26; F84 1.91 1.52 13.26; F85 4.13 0.00 13.67; F86 2.06 3.58 15.10; F87 6.19 3.58 14.66; F98 5.65 0.96 15.67; F99 2.54 0.83 15.67"}, {"state": "the surface with 1 OH on its La atom and 1 F fewer", "formula": "La₂₇HOF₈₀", "other_starts_relaxed_by_dft_lie_higher_by_eV": [0.0, 0.0, 0.0], "bonded_neighbours_Å": {"La27": "8 F at 2.42 to 2.81, O108 2.51"}, "bonds_that_tie_it_to_the_surface_Å": {"La27": [2.42, 2.43, 2.45, 2.46, 2.48, 2.5, 2.64, 2.81]}, "ligands'_bonds_to_metal_atoms_Å": ["OH: O108–La7 2.66, O108–La19 2.77, O108–La27 2.51"], "rise_from_its_starting_place_Å": 0.0, "bader_charges_e": {"La27": 2.38, "O108": -1.29, "sum over the ligands": -0.74}, "gap_eV": {"r²SCAN+rVV10": 6.09, "HSE06-D3(BJ)": 7.78}, "band_edges_from_the_vacuum_eV": {"r²SCAN+rVV10": {"highest_filled": -7.85, "lowest_empty": -1.77}, "HSE06-D3(BJ)": {"highest_filled": -8.73, "lowest_empty": -0.95}}, "dipole_e_Å": 0.22, "positions_Å": "La7 6.16 -1.09 14.44; La19 8.27 2.30 14.51; La27 4.06 2.40 14.47; F75 4.30 2.14 12.07; F83 3.68 4.44 13.16; F84 1.88 1.47 13.30; F85 4.20 0.08 13.69; F86 1.96 3.58 15.13; F87 6.20 3.59 14.06; F96 4.33 4.98 15.55; F98 2.67 0.88 15.73; O108 5.96 1.27 15.66; H109 5.87 1.17 16.61"}, {"state": "H₂O", "formula": "H₂O", "bonded_neighbours_Å": {"H1": "O2 0.96"}, "bader_charges_e": {"H1": 0.57, "O2": -1.14}}, {"state": "HF", "formula": "HF", "bonded_neighbours_Å": {"H1": "F2 0.92"}, "bader_charges_e": {"H1": 0.72, "F2": -0.72}}, {"state": "the surface without its La atom and 3 F", "formula": "La₂₆F₇₈", "other_starts_relaxed_by_dft_lie_higher_by_eV": [0.05, 0.15], "bonded_neighbours_Å": {"F82": "La15 2.37, La26 2.47, La14 2.67", "F73": "La25 2.37, La26 2.58, La24 2.66", "F81": "La5 2.45, La24 2.46, La22 2.61", "F94": "La7 2.43, La19 2.55, La25 2.61", "F84": "La19 2.33, La22 2.37", "F83": "La7 2.31, La14 2.42", "F95": "La14 2.32, La15 2.37", "La15": "8 F at 2.37 to 2.96"}, "gap_eV": {"r²SCAN+rVV10": 6.39, "HSE06-D3(BJ)": 8.53}, "dipole_e_Å": 0.2, "positions_Å": "La15 0.14 2.26 14.46; F73 4.30 2.24 11.92; F81 4.04 4.77 13.41; F82 2.01 1.29 13.35; F83 4.10 -0.75 15.29; F84 -5.83 3.83 15.07; F94 6.53 1.07 13.49; F95 1.17 0.60 15.81"}, {"state": "LaF₂(OH)", "formula": "LaHOF₂", "bonded_neighbours_Å": {"La1": "F3 2.11, F2 2.11, O4 2.13"}, "bader_charges_e": {"La1": 2.22, "F2": -0.75, "F3": -0.75, "O4": -1.29}, "homo_lumo_gap_eV": {"r²SCAN+rVV10": 5.56, "HSE06-D3(BJ)": 6.17}, "positions_Å": "La1 8.00 7.87 8.52; F2 6.63 7.30 7.02; F3 9.44 6.38 8.94; O4 8.82 9.82 8.26; H5 9.26 10.63 8.00"}, {"state": "LaF₃", "formula": "LaF₃", "bonded_neighbours_Å": {"La1": "F2 2.10, F3 2.10, F4 2.10"}, "bader_charges_e": {"La1": 2.24, "F4": -0.75}}]}, "run_times": ["r²SCAN+rVV10 relaxation in our DFT code, with the learned potential PET-MAD choosing the steps, 11 runs (104 to 109 atoms): 36 to 241 s each on 16 vCPUs (AMD EPYC, Intel Xeon).", "r²SCAN+rVV10 single point in our DFT code, with a search for lower electronic states, 11 runs (104 to 109 atoms): 54 to 374 s each on 16 vCPUs (AMD EPYC, Intel Xeon).", "search for low forms with the learned potential PET-MAD and D3(BJ), 5 runs (104 to 109 atoms): 1,490 to 3,701 s each on 16 vCPUs (AMD EPYC, Intel Xeon).", "search for low forms with the learned potential PET-MAD and D3(BJ) (108 atoms): 1,878 s on 32 vCPUs (AMD EPYC).", "rev-vdW-DF2 single point in our DFT code, with a search for lower electronic states, 4 runs (104 to 109 atoms): 42 to 77 s each on 16 vCPUs (AMD EPYC).", "RPBE single point in our DFT code, with a search for lower electronic states, 4 runs (104 to 109 atoms): 34 to 81 s each on 16 vCPUs (AMD EPYC).", "HSE06-D3(BJ) single point in our DFT code, with a search for lower electronic states, 3 runs (104 to 109 atoms): 15 to 17 s each on one H100.", "ωB97M-V single point in our DFT code, with a search for lower electronic states, 3 runs (104 to 108 atoms): 33 to 36 s each on one H200.", "ωB97M-V single point in our DFT code, with a search for lower electronic states (109 atoms): 40 s on one H100.", "search for a molecule's low forms with the learned potential OrbMol-v2, 4 runs (2 to 5 atoms): 8 to 17 s each on 8 vCPUs (AMD EPYC).", "r²SCAN+rVV10 relaxation of a molecule in our DFT code, with the learned potential OrbMol-v2 choosing the steps, 4 runs (2 to 5 atoms): 12 to 30 s each on 16 vCPUs (AMD EPYC).", "r²SCAN+rVV10 single point of a molecule in our DFT code, with a search for lower electronic states, 4 runs (2 to 5 atoms): 30 to 67 s each on 8 vCPUs (AMD EPYC).", "rev-vdW-DF2 single point of a molecule in our DFT code, with a search for lower electronic states, 4 runs (2 to 5 atoms): 18 to 51 s each on 8 vCPUs (AMD EPYC).", "RPBE single point of a molecule in our DFT code, with a search for lower electronic states, 4 runs (2 to 5 atoms): 9 to 31 s each on 8 vCPUs (AMD EPYC).", "HSE06-D3(BJ) single point of a molecule in our DFT code, with a search for lower electronic states, 4 runs (2 to 5 atoms): 19 to 68 s each on 8 vCPUs (AMD EPYC).", "ωB97M-V single point of a molecule in our DFT code, with a search for lower electronic states, 3 runs (2 to 4 atoms): 66 to 84 s each on 8 vCPUs (AMD EPYC).", "a run of our DFT code that needed more memory (5 atoms): 86 s on 8 vCPUs (AMD EPYC).", "ωB97M-V single point of a molecule in our DFT code, with a search for lower electronic states (5 atoms): 15 s on one H100.", "HSE06-D3(BJ) single point in our DFT code, with a search for lower electronic states (104 atoms): 16 s on one H200.", "r²SCAN+rVV10 single point of the bulk crystal in our DFT code, with a search for lower electronic states (24 atoms): 11 s on 16 vCPUs (AMD EPYC).", "rev-vdW-DF2 single point of the bulk crystal in our DFT code, with a search for lower electronic states (24 atoms): 9 s on 16 vCPUs (AMD EPYC).", "RPBE single point of the bulk crystal in our DFT code, with a search for lower electronic states (24 atoms): 9 s on 16 vCPUs (AMD EPYC).", "HSE06-D3(BJ) single point of the bulk crystal in our DFT code, with a search for lower electronic states (24 atoms): 364 s on 16 vCPUs (AMD EPYC).", "ωB97M-V single point of the bulk crystal in our DFT code, with a search for lower electronic states (24 atoms): 36 s on one H200."]}